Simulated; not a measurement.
{"formula": "TaAsO4", "space_group": "Pnna", "property": "band gap", "method": {"name": "HSE06, without phonons or spin–orbit coupling, but for the values that name the coupling", "program": "dft"}, "notes": ["HSE06's band edges were sought on its k-mesh, at points where the ground state's bands lie at or near their edges, and where its own levels pointed to a narrower gap. So a place that symmetry doesn't fix is usually taken from those bands, and is only rough.", "The change that spin–orbit coupling makes to the gap is from HSE06 made self-consistent with it.", "Coordinates of k are in the reciprocal axes of the conventional cell."], "structure": {"cell": {"a": 5.454, "b": 11.711, "c": 5.003}, "sites": [["Ta", "4d", 0.1267, 0.25, 0.25], ["As", "4c", 0.25, 0, 0.6511], ["O", "8e", 0.088, 0.0899, 0.4153], ["O", "8e", 0.1463, 0.6999, 0.5077]], "relaxed_in": "r²SCAN", "starting_structure": "a calculated one from the Materials Project"}, "values": {"band_gap_eV": 4.27, "gap_type": "indirect", "valence_top_at": "near k = (0, 0, 0.24)", "conduction_bottom_at": "Γ", "least_direct_gap_eV": 4.37, "least_direct_gap_at": "Γ", "band_gap_with_spin_orbit_eV": 4.26, "least_direct_gap_with_spin_orbit_eV": 4.36}, "ground_state": {"method": "r²SCAN", "program": "dft", "energy_above_hull_meV_per_atom": 52, "band_gap_eV": 3.35, "band_gap_with_spin_orbit_eV": 3.31, "magnetic_order": "none"}, "notes_on_the_results": {"notes": ["At their nearest, the two edges' k-points lie 0.30 Å⁻¹ apart.", "The remaining notes are on the crystal's structure and ground state.", "Another structure of this formula, one built by analogy with a form of BiTaO₄, in space group P-1, lies 28 meV per atom below the crystal."], "on_the_method": {"known_error": "In our tests on 35 oxides of early transition metals to which it gave over 4 eV, HSE06's gap was always wider than the measured one, mostly an edge of absorption, by 1.0 eV on average."}}, "run_times": {"this_property": ["HSE06 single point with band energies, 2 runs (24 atoms, 18 k-points): 16 s (bands at 2 k-points) and 18 s (bands at 5 k-points) on 16 vCPUs.", "HSE06+SOC single point with band energies (24 atoms, 18 k-points, bands at 2 k-points): 59 s on 32 vCPUs (AMD EPYC).", "Together these used 41 vCPU-minutes."]}}